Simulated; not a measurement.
{"formula": "Ba3P2O2S6", "space_group": "P-3m1", "property": "phonon spectrum", "method": {"name": "harmonic phonons by finite displacements in r²SCAN+rVV10", "program": "Our DFT code for the forces and phonopy 4.13 for the interpolation, with our own scripts for the force constants and sums", "known_error": "In our tests of r²SCAN, 11 of 136 crystals with a measured structure had an imaginary mode, and in 7 crystals whose lowest mode was at 20i to 73i cm⁻¹, VASP's lay within 9 cm⁻¹ of it."}, "notes": ["The force constants are from frozen waves at 4 distinct wavevectors, on a superlattice that is at least 13 Å across.", "The LO–TO splitting is from Born charges and ε∞ found by perturbation theory in our DFT code with r²SCAN.", "The optical frequencies at Γ are without the shift of the longitudinal modes.", "The zone's boundary is listed only where a wave doubles the cell.", "The dispersion's lines are in the reciprocal axes of the conventional cell, and run from Γ up to the wave that doubles the primitive cell. A point with * is interpolated, which is least sure for the lowest branches, and can make a real mode imaginary. At ζ = 0 the longitudinal modes have their shift for that direction.", "A negative frequency is an imaginary one.", "The remaining notes are on the crystal's structure and ground state.", "The gap in r²SCAN+rVV10 is typically 20 to 30% too narrow, by our tests."], "caution": "Some of these results are doubtful; see the notes after them.", "structure": {"cell": {"a": 6.813, "c": 7.811}, "sites": [["Ba", "1a", 0, 0, 0], ["Ba", "2d", "1/3", "2/3", 0.3386], ["P", "2d", "1/3", "2/3", 0.8087], ["O", "2d", "1/3", "2/3", 0.003], ["S", "6i", 0.1748, 0.8252, 0.7011]], "relaxed_in": "r²SCAN+rVV10", "starting_structure": "a calculated one, made by putting other elements into a structure from the Materials Project or the Crystallography Open Database and relaxing it with the learned potential PET-OMat"}, "values": {"has_imaginary_modes": true, "most_imaginary_frequency_cm-1": -51, "most_imaginary_at": "L", "highest_frequency_cm-1": 1111, "optical_frequencies_at_gamma_cm-1": [-41, -41, 62, 62, 62, 74, 74, 80, 80, 84, 86, 110, 127, 127, 152, 152, 158, 165, 234, 234, 236, 236, 328, 328, 330, 334, 334, 338, 487, 494, 548, 548, 564, 564, 1068, 1073], "highest_longitudinal_frequency_at_gamma_cm-1": 1111, "frequencies_at_zone_boundary_cm-1": {"L": [-51, 32, 58, 58, 59, 63, 69, 79, 80, 90, 95, 101, 103, 104, 114, 144, 145, 146, 151, 163, 171, 225, 233, 242, 242, 321, 324, 325, 336, 337, 341, 486, 487, 545, 555, 567, 581, 1068, 1073], "M": [-48, 33, 33, 57, 64, 67, 72, 72, 75, 82, 87, 94, 100, 103, 106, 144, 146, 149, 155, 163, 166, 228, 231, 239, 244, 324, 327, 328, 332, 338, 344, 486, 487, 544, 554, 556, 603, 1065, 1065], "A": [-44, -44, 45, 45, 49, 49, 60, 69, 69, 81, 81, 84, 85, 100, 112, 142, 142, 143, 143, 154, 198, 230, 230, 238, 238, 326, 326, 330, 332, 336, 336, 489, 492, 545, 545, 567, 567, 1069, 1110]}, "dispersion_cm-1": {"(ζ, 0, 0)": {"ζ = 0": [-41, -10, 0, 0, 0, 62, 62, 62, 74, 74, 80, 84, 86, 97, 110, 127, 127, 152, 158, 165, 174, 234, 234, 236, 236, 328, 330, 331, 334, 334, 337, 487, 494, 548, 548, 564, 604, 1068, 1073], "ζ = 1/4*": [-44, 19, 21, 34, 48, 68, 69, 74, 78, 79, 83, 87, 96, 98, 100, 132, 141, 151, 158, 160, 170, 231, 234, 237, 240, 325, 327, 332, 334, 337, 340, 486, 491, 545, 551, 561, 603, 1066, 1069], "ζ = 1/2": [-48, 33, 33, 57, 64, 67, 72, 72, 75, 82, 87, 94, 100, 103, 106, 144, 146, 149, 155, 163, 166, 228, 231, 239, 244, 324, 327, 328, 332, 338, 344, 486, 487, 544, 554, 556, 603, 1065, 1065]}, "(ζ, ζ, 0)": {"ζ = 0": [-41, -10, 0, 0, 0, 62, 62, 62, 74, 74, 80, 84, 86, 97, 110, 127, 127, 152, 158, 165, 174, 234, 234, 236, 236, 328, 330, 331, 334, 334, 337, 487, 494, 548, 548, 564, 604, 1068, 1073], "ζ = 1/3*": [-29, -29, 51, 61, 61, 69, 69, 69, 81, 82, 85, 101, 101, 106, 106, 150, 152, 152, 155, 155, 155, 233, 233, 235, 242, 322, 327, 327, 336, 336, 344, 486, 486, 547, 558, 558, 595, 1065, 1065], "ζ = 1/2": [-48, 33, 33, 57, 64, 67, 72, 72, 75, 82, 87, 94, 100, 103, 106, 144, 146, 149, 155, 163, 166, 228, 231, 239, 244, 324, 327, 328, 332, 338, 344, 486, 487, 544, 554, 556, 603, 1065, 1065]}, "(0, 0, ζ)": {"ζ = 0": [-41, -41, 0, 0, 0, 62, 62, 62, 74, 74, 80, 80, 84, 86, 113, 127, 127, 152, 152, 165, 208, 234, 234, 236, 236, 328, 328, 332, 334, 334, 337, 487, 494, 548, 548, 564, 564, 1068, 1111], "ζ = 1/4*": [-43, -43, 22, 22, 54, 61, 62, 62, 69, 69, 82, 82, 84, 93, 114, 133, 133, 149, 149, 160, 204, 231, 231, 238, 238, 327, 327, 330, 335, 335, 335, 488, 493, 547, 547, 565, 565, 1069, 1110], "ζ = 1/2": [-44, -44, 45, 45, 49, 49, 60, 69, 69, 81, 81, 84, 85, 100, 112, 142, 142, 143, 143, 154, 198, 230, 230, 238, 238, 326, 326, 330, 332, 336, 336, 489, 492, 545, 545, 567, 567, 1069, 1110]}}, "density_of_states": {"bin_width_cm-1": 100, "percent_of_modes": [30, 20, 10, 15, 5, 10, 0, 0, 0, 0, 5, 0], "percent_imaginary": 3.8}, "mean_frequency_cm-1": null, "zero_point_energy_meV_per_atom": null, "vibrational_entropy_J_per_K_mol_atoms": null, "isochoric_heat_capacity_J_per_K_mol_atoms": null}, "ground_state": {"method": "r²SCAN+rVV10", "program": "our DFT code", "energy_above_hull_meV_per_atom": 42, "magnetic_order": "none"}, "notes_on_the_results": {"notes": ["There are imaginary modes at 4 of the 4 wavevectors that were calculated. The lowest calculated mode is 51i cm⁻¹ at L. It has 58% of its kinetic energy on Ba, 22% on S and 17% on O. O moves furthest. So the crystal would distort at 0 K, unless zero-point motion prevents it. Heat can make such a structure stable, which harmonic phonons can't show.", "The sums over the modes don't count as values, since they need every mode to be real. With every imaginary mode, which is 3.8% of all, taken as a real one of the same size, the sums over the zone give a mean frequency of 264 cm⁻¹, a zero-point energy of 49.1 meV per atom, and at 298 K an entropy of 31.7 and a heat capacity of 21.0 J/(K·mol of atoms). The lowest gap in the spectrum runs from 114 to 127 cm⁻¹."]}, "run_times": {"this_property": ["Our DFT code, r²SCAN+rVV10 single point (13 atoms, 144 k-points): 17 s on 4 vCPUs (AMD EPYC).", "Our DFT code, r²SCAN+rVV10 single point, 44 runs: from 10 s (13 atoms, 144 k-points) to 37 s (26 atoms, 72 k-points) on 16 vCPUs, summing to 16 min.", "Our DFT code, r²SCAN DFPT permittivity and Born charges with their ground state (13 atoms, 4×4×4 k-mesh, further k-points of its own for the field's response): 27 s on 16 vCPUs (AMD EPYC).", "phonopy, phonon spectrum and thermal properties from given force constants (13 atoms): 3 s on 4 vCPUs (AMD EPYC).", "phonopy, phonon density of states from given force constants (13 atoms): 2 s on 4 vCPUs (AMD EPYC).", "phonopy, phonon dispersion from given force constants (13 atoms): 1 s on 4 vCPUs (AMD EPYC).", "Together these used 4.5 vCPU-hours."]}}